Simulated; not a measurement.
{"material": "amorphous SiO₂/largely crystalline HfO₂ with an oxide layer of 75% Ac and 25% Eu", "family": "dipole layers between amorphous silica and largely crystalline hafnia", "design": {"dopant": "Eu", "codopant": "Ac", "share": 75}, "added_cations_1e14_per_cm2": {"Ac": 5.44, "Eu": 1.81}, "method": "Learned potentials made this structure. NEP89 quenched the two films, and PET-MAD relaxed them, and then, with every mass set to 25 u, melted the middle of the stack at 5000 K, held it at 3200 K for 4.5 ps, cooled it to 1400 K in 9 ps and then to 100 K, and relaxed it. r²SCAN in VASP at 420 eV (PAW, Γ point, dipole correction) then relaxed it for up to 12 steps, towards 0.12 eV/Å. Atoms tagged 0 stayed where the potentials put them, and those tagged 2 moved as one body. A threshold shift is the vacuum step of a blank, which is the same stack with a layer of HfO₂, less this stack's. The learned potential is poor for open 4f shells, so it melted Y in place of Eu, and only the DFT relaxation tells the two apart. There Eu is trivalent, with its 4f electrons held in the core, so their levels are left out of the gap. Our DFT code has no PAW file of Eu, Gd or Yb with 4f in the core, so VASP calculated these cells. The undoped ones are our DFT code's.", "check_against_measurements": "This method missed its check: for six elements, differences between mean shifts were 0.32 V off, where 0.25 was allowed and predicting no change gives 0.44. That supports a large change's direction, and not its size. The other quantities are unchecked. No measured shift was compared for Ac. No measured shift was compared for Eu.", "limits": "There is no silicon channel, gate metal or fixed charge, and the layer was put at the interface by hand. The potentials have no explicit long-range electrostatics. PET-MAD's energies favour large dipoles more than r²SCAN's do, so it probably exaggerates differences between layers. The slab's free faces can set its gap. The melt's height is fixed by an assumed volume for each oxide, which the added thickness mostly repeats.", "note": "This is one small glass. Its step scatters from glass to glass by 0.6 to 1.2 V, depending on the layer, so only the mean of many is a prediction. A state's shares are of its weight inside VASP's PAW spheres, and another division would give other shares.", "zero_of_the_shifts": "The blank only adds HfO₂ to HfO₂, which should shift nothing, yet its vacuum step lies 0.26 ± 0.05 V from that of the stack with no layer, for an unknown cause. So the zero of these shifts is unsure by about that much, and those from the blank were mostly more negative than the measured ones.", "threshold_shift_of_all_cells_V": {"mean": -0.591, "standard_error": 0.068, "cells": 127, "mean_from_the_stack_with_no_layer": -0.326}, "r2SCAN": {"vacuum_step_hafnia_less_silica_eV": -1.514, "slab_gap_eV": 3.624, "highest_filled_state_shares": {"O": 0.86, "Si": 0.0, "Hf": 0.05, "Ac": 0.08, "Eu": 0.01}, "lowest_empty_state_shares": {"O": 0.17, "Si": 0.0, "Hf": 0.82, "Ac": 0.0, "Eu": 0.0}, "threshold_shift_V": 0.163, "largest_force_left_eV_per_angstrom": 0.135, "dopants": {"Ac": {"effective_coordination_number": 5.52, "oxygen_bond_angstrom": 2.519, "share_of_its_oxygens_on_Si": 0.58, "share_of_its_oxygens_on_Hf": 0.46}, "Eu": {"effective_coordination_number": 5.48, "oxygen_bond_angstrom": 2.31, "share_of_its_oxygens_on_Si": 0.36, "share_of_its_oxygens_on_Hf": 0.73}}, "Si_O_Si_bridges": 40, "oxygens_on_one_Si": 16, "O_O_bonds": 0}, "structure_from_the_learned_potentials": {"cell_angstrom": [10.5, 10.5, 30.0], "elements": "O O O O Si O O Si O Si O Si O O O O O Si Si O O Si Si Si O Si O O O Si O O O Si Si O O O Si O Si O O Si O Si O O Si O O O O O Si O O O O O O Si O Si Si O O O Si O O Si O O Hf O O O O O Hf O Hf Hf O O O Hf Hf O Hf Hf O O Hf Hf O O O O O O O O O Hf O O Hf Hf O O O O O O O Hf O O O Hf Hf Hf O Hf Hf O O O Hf O O O Hf O O O Hf O Hf O Hf O O Ac Ac Eu Ac Ac O Ac O O O O O O O Eu O O O Ac", "tags": "11101010110011101010101001111111010100000111000000000001100111001111000111221212221211212222211111112212122121221211212111211122221221122111212211111111111111111111", "positions_angstrom": [[2.277, 5.127, 11.704], [7.73, 8.242, 10.025], [4.355, 3.038, 14.147], [5.884, 2.443, 5.722], [9.889, 1.708, 11.054], [0.564, 1.267, 5.637], [4.976, 2.91, 11.578], [8.22, 1.629, 8.522], [8.919, 6.062, 9.51], [2.931, 5.884, 10.462], [4.979, 0.571, 7.487], [3.121, 4.092, 7.905], [0.784, 0.402, 20.124], [3.055, 8.975, 9.502], [0.503, 9.164, 10.013], [8.508, 2.124, 5.482], [9.539, 8.109, 11.924], [9.2, 8.319, 6.099], [1.6, 8.32, 9.204], [8.0, 7.351, 5.493], [5.55, 0.811, 10.111], [5.835, 0.018, 8.74], [7.907, 8.217, 11.644], [1.862, 1.843, 8.999], [3.276, 1.653, 5.853], [4.313, 7.986, 9.202], [8.583, 1.913, 10.087], [3.311, 4.866, 9.287], [7.242, 6.91, 12.307], [7.381, 9.857, 14.155], [5.435, 5.114, 12.765], [1.64, 6.809, 9.883], [7.012, 6.582, 7.77], [6.233, 6.333, 13.498], [3.934, 6.487, 6.392], [7.484, 9.535, 12.526], [9.583, 1.3, 7.719], [5.411, 6.386, 5.697], [4.66, 1.943, 6.672], [0.157, 7.94, 5.45], [6.974, 6.236, 6.169], [10.048, 0.256, 11.797], [3.184, 1.937, 9.907], [5.461, 3.522, 13.016], [1.915, 0.639, 7.908], [9.534, 1.0, 6.115], [1.792, 3.168, 8.037], [2.84, 7.321, 5.532], [8.152, 7.243, 8.73], [7.395, 0.229, 8.334], [2.162, 9.77, 5.646], [4.149, 7.168, 7.833], [7.429, 4.682, 5.851], [3.195, 5.057, 6.617], [1.643, 8.293, 6.03], [3.699, 0.71, 12.11], [4.212, 6.95, 10.491], [9.048, 9.944, 5.848], [7.467, 2.858, 7.764], [9.89, 5.58, 13.474], [7.088, 5.704, 14.727], [4.023, 4.637, 18.563], [4.41, 3.12, 7.761], [1.981, 0.748, 6.262], [4.376, 1.546, 10.935], [0.669, 1.844, 10.063], [5.562, 8.955, 9.003], [6.838, 2.942, 13.636], [7.337, 3.072, 6.156], [9.196, 7.953, 7.702], [1.437, 8.235, 7.626], [0.198, 9.265, 11.61], [5.831, 10.266, 14.362], [0.104, 5.801, 20.38], [2.182, 0.512, 24.122], [0.43, 6.911, 24.546], [1.138, 3.621, 15.061], [2.186, 9.759, 22.538], [9.366, 8.122, 18.699], [5.683, 9.766, 22.534], [9.181, 0.513, 24.12], [5.682, 7.239, 22.735], [10.197, 6.275, 18.209], [5.682, 0.516, 24.119], [0.131, 9.608, 16.195], [4.106, 0.643, 16.466], [5.682, 1.989, 22.729], [0.277, 2.016, 18.975], [7.433, 8.353, 23.018], [7.433, 4.47, 24.491], [5.682, 5.765, 24.123], [0.434, 3.098, 23.02], [3.934, 4.47, 24.495], [7.59, 9.991, 20.526], [9.308, 4.299, 20.465], [9.561, 9.573, 20.038], [8.345, 5.259, 18.932], [9.455, 0.4, 18.43], [7.052, 9.412, 17.329], [6.206, 1.453, 18.85], [0.432, 4.468, 24.491], [9.183, 7.234, 22.726], [0.351, 3.062, 20.818], [7.435, 6.913, 24.545], [8.157, 8.66, 14.989], [7.433, 3.103, 23.017], [2.182, 7.231, 22.732], [3.378, 5.22, 19.936], [3.931, 8.351, 23.022], [2.046, 0.132, 16.356], [7.433, 9.72, 24.493], [0.431, 9.718, 24.489], [0.434, 4.219, 18.169], [2.182, 1.981, 22.731], [4.331, 0.238, 20.286], [2.53, 8.586, 15.618], [3.93, 6.911, 24.55], [8.779, 10.136, 16.694], [9.184, 1.984, 22.731], [1.343, 8.822, 12.621], [1.215, 6.198, 16.512], [1.852, 4.138, 16.829], [3.932, 3.102, 23.02], [2.841, 7.508, 17.278], [7.182, 3.012, 16.614], [2.492, 9.771, 20.338], [2.182, 5.762, 24.124], [5.682, 4.517, 22.536], [3.932, 1.661, 24.546], [3.934, 9.72, 24.495], [7.084, 3.259, 18.561], [7.431, 1.663, 24.544], [9.18, 9.762, 22.535], [7.279, 2.85, 20.891], [6.255, 0.896, 20.775], [9.183, 4.511, 22.534], [0.432, 1.66, 24.549], [2.667, 9.555, 18.262], [2.037, 6.467, 20.655], [3.435, 8.071, 20.842], [9.182, 5.764, 24.118], [1.237, 1.787, 17.219], [0.433, 8.348, 23.017], [2.185, 4.51, 22.539], [10.048, 2.89, 12.143], [10.242, 5.328, 11.23], [3.695, 9.239, 13.503], [5.771, 1.76, 15.375], [0.022, 7.519, 14.739], [6.846, 6.962, 16.878], [8.981, 2.793, 19.015], [8.845, 3.967, 14.827], [4.752, 7.915, 17.621], [2.155, 0.632, 14.47], [1.606, 7.114, 18.82], [9.149, 6.247, 16.468], [0.65, 8.466, 20.923], [5.262, 7.462, 14.065], [8.086, 0.652, 15.007], [4.998, 10.064, 18.081], [3.283, 3.276, 18.092], [3.533, 5.528, 17.233], [5.633, 4.656, 18.599], [2.117, 2.596, 13.203]]}, "structure_after_r2SCAN": {"cell_angstrom": [10.5, 10.5, 30.0], "elements": "O O O O Si O O Si O Si O Si O O O O O Si Si O O Si Si Si O Si O O O Si O O O Si Si O O O Si O Si O O Si O Si O O Si O O O O O Si O O O O O O Si O Si Si O O O Si O O Si O O Hf O O O O O Hf O Hf Hf O O O Hf Hf O Hf Hf O O Hf Hf O O O O O O O O O Hf O O Hf Hf O O O O O O O Hf O O O Hf Hf Hf O Hf Hf O O O Hf O O O Hf O O O Hf O Hf O Hf O O Ac Ac Eu Ac Ac O Ac O O O O O O O Eu O O O Ac", "tags": "11101010110011101010101001111111010100000111000000000001100111001111000111221212221211212222211111112212122121221211212111211122221221122111212211111111111111111111", "positions_angstrom": [[2.321, 5.127, 11.703], [7.737, 8.295, 9.951], [4.296, 3.148, 14.032], [5.884, 2.443, 5.722], [9.871, 1.703, 11.05], [0.564, 1.267, 5.637], [4.918, 2.977, 11.453], [8.22, 1.629, 8.522], [8.896, 6.05, 9.484], [2.96, 5.893, 10.464], [4.979, 0.571, 7.487], [3.121, 4.092, 7.905], [0.575, 0.465, 19.947], [3.058, 8.992, 9.481], [0.475, 9.181, 9.944], [8.508, 2.124, 5.482], [9.498, 8.132, 11.861], [9.2, 8.319, 6.099], [1.605, 8.325, 9.199], [8.0, 7.351, 5.493], [5.558, 0.809, 10.108], [5.835, 0.018, 8.74], [7.877, 8.295, 11.568], [1.862, 1.843, 8.999], [3.276, 1.653, 5.853], [4.314, 7.993, 9.197], [8.575, 1.903, 10.081], [3.316, 4.878, 9.275], [7.104, 7.05, 12.207], [7.357, 9.942, 14.011], [5.376, 5.18, 12.6], [1.665, 6.818, 9.873], [7.012, 6.582, 7.77], [6.174, 6.363, 13.385], [3.934, 6.487, 6.392], [7.5, 9.668, 12.378], [9.583, 1.3, 7.719], [5.411, 6.386, 5.697], [4.66, 1.943, 6.672], [0.157, 7.94, 5.45], [6.974, 6.236, 6.169], [10.067, 0.253, 11.763], [3.192, 1.908, 9.863], [5.399, 3.593, 12.886], [1.915, 0.639, 7.908], [9.534, 1.0, 6.115], [1.792, 3.168, 8.037], [2.84, 7.321, 5.532], [8.152, 7.243, 8.73], [7.395, 0.229, 8.334], [2.162, 9.77, 5.646], [4.149, 7.168, 7.833], [7.429, 4.682, 5.851], [3.195, 5.057, 6.617], [1.643, 8.293, 6.03], [3.7, 0.758, 12.096], [4.228, 6.968, 10.487], [9.048, 9.944, 5.848], [7.467, 2.858, 7.764], [9.822, 5.596, 13.33], [7.066, 5.643, 14.519], [3.873, 4.698, 18.375], [4.41, 3.12, 7.761], [1.981, 0.748, 6.262], [4.38, 1.56, 10.904], [0.675, 1.899, 10.077], [5.557, 8.958, 8.99], [6.765, 2.946, 13.452], [7.337, 3.072, 6.156], [9.196, 7.953, 7.702], [1.437, 8.235, 7.626], [0.18, 9.255, 11.544], [5.804, 10.32, 14.192], [-0.052, 5.874, 20.229], [1.956, 0.562, 23.88], [0.204, 6.961, 24.304], [1.023, 3.628, 14.97], [1.96, 9.809, 22.296], [9.2, 8.246, 18.474], [5.457, 9.816, 22.292], [8.955, 0.563, 23.878], [5.457, 7.289, 22.493], [10.017, 6.346, 18.004], [5.456, 0.566, 23.877], [0.02, 9.638, 16.09], [3.936, 0.565, 16.221], [5.456, 2.039, 22.487], [0.075, 2.064, 18.795], [7.208, 8.403, 22.776], [7.207, 4.52, 24.249], [5.456, 5.815, 23.881], [0.208, 3.148, 22.778], [3.708, 4.52, 24.253], [7.356, 10.076, 20.287], [9.176, 4.384, 20.233], [9.347, 9.653, 19.835], [8.174, 5.322, 18.76], [9.247, 0.475, 18.25], [6.857, 9.424, 17.112], [5.993, 1.554, 18.631], [0.207, 4.518, 24.25], [8.957, 7.284, 22.484], [0.167, 3.103, 20.641], [7.21, 6.963, 24.303], [8.095, 8.707, 14.806], [7.207, 3.153, 22.776], [1.957, 7.281, 22.49], [3.231, 5.332, 19.731], [3.705, 8.401, 22.78], [1.846, 0.146, 16.198], [7.207, 9.771, 24.251], [0.205, 9.768, 24.247], [0.234, 4.264, 18.07], [1.957, 2.031, 22.489], [4.072, 0.358, 20.124], [2.367, 8.58, 15.487], [3.704, 6.961, 24.308], [8.644, 10.056, 16.569], [8.958, 2.034, 22.489], [1.344, 8.773, 12.509], [1.047, 6.194, 16.412], [1.673, 4.152, 16.725], [3.706, 3.152, 22.778], [2.662, 7.51, 17.121], [7.09, 3.12, 16.467], [2.278, 9.854, 20.114], [1.956, 5.812, 23.882], [5.456, 4.567, 22.294], [3.706, 1.712, 24.304], [3.708, 9.77, 24.253], [6.922, 3.343, 18.383], [7.206, 1.713, 24.302], [8.954, 9.812, 22.293], [7.031, 2.882, 20.695], [6.021, 0.99, 20.531], [8.958, 4.561, 22.292], [0.206, 1.71, 24.308], [2.459, 9.584, 18.091], [1.858, 6.54, 20.441], [3.234, 8.163, 20.649], [8.956, 5.814, 23.876], [1.095, 1.827, 17.104], [0.208, 8.398, 22.775], [1.959, 4.56, 22.297], [9.98, 2.871, 12.15], [10.272, 5.269, 11.131], [3.638, 9.271, 13.493], [5.672, 1.802, 15.268], [-0.065, 7.54, 14.572], [6.609, 6.928, 16.592], [8.789, 2.846, 18.867], [8.801, 3.889, 14.624], [4.547, 7.868, 17.539], [1.947, 0.641, 14.332], [1.406, 7.199, 18.655], [8.998, 6.362, 16.33], [0.424, 8.535, 20.716], [5.225, 7.428, 14.119], [8.058, 0.696, 14.917], [4.837, 10.044, 17.916], [3.121, 3.313, 17.996], [3.359, 5.53, 17.024], [5.48, 4.742, 18.38], [2.069, 2.633, 13.084]]}, "run_times": ["melt and quench of 2 cells with the learned potential PET-MAD, 64 runs (164 atoms): 3,180 to 7,196 s each on 4 vCPUs (AMD EPYC).", "r²SCAN relaxation in VASP, 128 runs (164 atoms): 1,221 to 12,076 s each on 16 vCPUs (AMD EPYC, Intel Xeon).", "HSE06 single point in VASP, 4 runs (164 atoms): 1,514 to 2,201 s each on 16 vCPUs (AMD EPYC)."]}